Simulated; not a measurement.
{"material": "amorphous Ge₂Sm₂O₇ on GaN", "family": "amorphous insulators on GaN and silicon carbide", "design": {"channel": "GaN", "host": "Sm", "guest": "Ge", "share": 0.5, "nitrogen": 0}, "what": "one cell of amorphous Ge₂Sm₂O₇", "formula": "Sm18Ge18O63", "method": "Quenched from the melt with the learned potential PET-MAD, which also gave the vibrations, and relaxed with its cell in r²SCAN (our DFT code). The gap with vibrations is from one snapshot, so its difference from the gap at rest is noisy. A gap is at Γ. It passes over one filled level for every 20 anions, and up to as many empty ones that are spread over fewer than ten atoms. The optical permittivity is from r²SCAN in VASP.", "check_against_measurements": {"summary": "Barriers for holes were compared with 18 photoemission values from three groups, mostly of simple oxides on GaN. A change of insulator within one group's values was 0.63 eV off, against 1.03 eV for predicting no change, but among the metal oxides alone it was hardly better than predicting no change. Barriers for electrons failed the same check (1.6 eV off, no better than no change), and oxynitrides, the interface's own dipole and the other properties are unchecked.", "properties": {"barrier for holes": {"bar": "missed, with an error in a change of 0.63 eV, where 0.5 was allowed and predicting no change gives 1.03", "least_change_taken_as_resolved": "0.65 eV"}}, "failed": {"barrier for electrons": "an error in a change of 1.63 eV, against a bar of 0.50 and 1.60 for predicting no change"}}, "known_limit": "Against 12 measured cases on GaN and SiC, ten of this method's conduction edges were within about 0.8 eV, as often high as low. MgO's was about 3 eV too low, and that of an oxide of Al and Ti 1.5 eV too high. So a change in the barrier for electrons between insulators was no better than predicting none. Where our DFT code holds a lanthanide's 4f shell in the core, it uses pslibrary's PAW files with an added f projector. That projector was set by agreement with VASP, so a repeat in VASP isn't wholly independent.", "caveats": ["The learned potential treated Sm as Y. DFT has Sm with its 4f shell in the core, so the edges leave out any 4f levels.", "By our own rule, a cell is partly crystallised if its cations' strongest Bragg peak is over half a perfect crystal's. Glassy ones have 0.15 to 0.4 of it, and some lie between.", "The hybrid's gaps of these glasses can miss those of real films by about 2 eV either way. Silica's is 9.9 eV against a measured 8.9 (Afanas'ev and Stesmans, 2000), and MgO's barriers on GaN are 2.3 eV for holes and 0.1 for electrons, against a measured 1.2 and 2.8 (Supardan and colleagues, 2019)."], "quench_ps": 14.7, "partly_crystallised": false, "density_g_cm3": 5.74, "optical_permittivity_zz": 3.429, "gap_ev": {"r2scan": 3.748, "hse06": 4.87, "dielectric_dependent_pbe0": 6.028, "dielectric_dependent_pbe0_with_vibrations": 5.883}, "cations": {"Ge": {"anions_around": 4.278, "median_bond_angstrom": 1.774}, "Sm": {"anions_around": 7.111, "median_bond_angstrom": 2.402}}, "largest_force_left_ev_angstrom": 0.032, "structure_from_learned_potential": {"lattice_angstrom": [[11.244, 0.0, 0.0], [0.0, 11.244, 0.0], [0.0, 0.0, 11.244]], "sites_fractional": [["Ge", 0.8916, 0.0618, 0.7055], ["O", 0.9095, 0.4221, 0.5764], ["O", 0.3501, 0.5534, 0.0623], ["Sm", 0.5362, 0.2873, 0.8939], ["Ge", 0.1507, 0.8466, 0.2853], ["Sm", 0.8375, 0.1869, 0.9568], ["Sm", 0.3306, 0.0027, 0.0686], ["Ge", 0.7026, 0.4928, 0.8798], ["O", 0.8446, 0.6425, 0.4351], ["O", 0.761, 0.7894, 0.7497], ["O", 0.2796, 0.0248, 0.4891], ["Sm", 0.431, 0.9557, 0.3737], ["O", 0.8125, 0.0002, 0.5837], ["O", 0.4084, 0.3878, 0.774], ["O", 0.6444, 0.7255, 0.919], ["Sm", 0.817, 0.2771, 0.2949], ["Sm", 0.3446, 0.3074, 0.1679], ["O", 0.1204, 0.5528, 0.5064], ["Ge", 0.8573, 0.5821, 0.287], ["Sm", 0.2294, 0.0423, 0.6975], ["O", 0.6661, 0.5234, 0.7284], ["O", 0.5578, 0.9615, 0.7349], ["O", 0.6202, 0.7372, 0.5516], ["O", 0.2116, 0.8367, 0.9737], ["Sm", 0.242, 0.7099, 0.5609], ["Ge", 0.3391, 0.305, 0.6625], ["O", 0.9515, 0.6607, 0.6289], ["O", 0.0653, 0.4715, 0.786], ["Sm", 0.8286, 0.917, 0.2011], ["Ge", 0.9626, 0.5525, 0.5065], ["Ge", 0.814, 0.7281, 0.8873], ["O", 0.1216, 0.5733, 0.0135], ["O", 0.1012, 0.2196, 0.5109], ["O", 0.0104, 0.2709, 0.2542], ["Ge", 0.1861, 0.1263, 0.418], ["Ge", 0.5943, 0.1152, 0.1107], ["O", 0.7427, 0.4735, 0.2647], ["Ge", 0.7387, 0.0564, 0.4467], ["O", 0.9776, 0.7247, 0.8539], ["O", 0.2971, 0.376, 0.5368], ["Ge", 0.2154, 0.571, 0.138], ["O", 0.5605, 0.527, 0.4287], ["O", 0.8439, 0.8319, 0.0008], ["O", 0.9643, 0.4808, 0.3477], ["O", 0.5714, 0.6485, 0.215], ["Sm", 0.8, 0.7975, 0.5543], ["Sm", 0.5051, 0.6683, 0.0384], ["O", 0.6053, 0.2167, 0.7078], ["O", 0.2131, 0.2492, 0.7437], ["O", 0.4437, 0.8753, 0.9614], ["O", 0.1791, 0.1493, 0.0988], ["O", 0.6684, 0.9712, 0.1037], ["Sm", 0.0361, 0.3038, 0.6905], ["O", 0.1348, 0.8114, 0.4329], ["O", 0.8826, 0.6912, 0.1874], ["Sm", 0.1486, 0.3842, 0.3971], ["Ge", 0.584, 0.5076, 0.2736], ["O", 0.7379, 0.2231, 0.4731], ["O", 0.4527, 0.1861, 0.0468], ["O", 0.4052, 0.7637, 0.4148], ["O", 0.5759, 0.0482, 0.4975], ["O", 0.2844, 0.9182, 0.2416], ["O", 0.9289, 0.087, 0.1043], ["O", 0.4177, 0.6303, 0.6077], ["O", 0.8272, 0.5728, 0.9233], ["O", 0.2567, 0.079, 0.894], ["Sm", 0.5632, 0.6941, 0.7341], ["O", 0.2614, 0.3348, 0.9775], ["Ge", 0.5429, 0.0875, 0.6494], ["Ge", 0.1783, 0.2092, 0.9356], ["O", 0.0312, 0.8834, 0.1906], ["Ge", 0.3235, 0.8121, 0.8683], ["O", 0.5714, 0.4847, 0.9637], ["Ge", 0.0382, 0.6207, 0.7559], ["O", 0.3046, 0.8648, 0.7222], ["O", 0.7389, 0.3417, 0.8675], ["O", 0.8237, 0.0851, 0.3165], ["Sm", 0.7338, 0.3411, 0.6341], ["O", 0.8317, 0.0253, 0.8424], ["O", 0.7375, 0.8996, 0.3929], ["Sm", 0.0375, 0.7534, 0.0437], ["O", 0.8654, 0.2163, 0.7052], ["O", 0.1879, 0.66, 0.7449], ["O", 0.1698, 0.7023, 0.2069], ["O", 0.041, 0.0381, 0.6885], ["O", 0.5056, 0.3875, 0.2268], ["O", 0.2653, 0.2269, 0.3284], ["O", 0.4857, 0.0556, 0.2188], ["Ge", 0.0483, 0.134, 0.1911], ["O", 0.7045, 0.2255, 0.1423], ["O", 0.0296, 0.23, 0.8955], ["Ge", 0.5034, 0.6623, 0.4803], ["O", 0.396, 0.152, 0.6516], ["O", 0.2216, 0.4522, 0.2344], ["Sm", 0.6624, 0.936, 0.9036], ["O", 0.3968, 0.6711, 0.8577], ["O", 0.0925, 0.0483, 0.319], ["Sm", 0.2646, 0.5095, 0.8734], ["O", 0.64, 0.1271, 0.9455]]}, "structure_after_r2scan": {"lattice_angstrom": [[11.172, -0.071, -0.27], [-0.071, 11.385, -0.184], [-0.27, -0.184, 11.433]], "sites_fractional": [["Ge", 0.8932, 0.0684, 0.7018], ["O", 0.9361, 0.4076, 0.5406], ["O", 0.3506, 0.5891, 0.0726], ["Sm", 0.5387, 0.3082, 0.938], ["Ge", 0.1564, 0.8416, 0.2849], ["Sm", 0.847, 0.1832, 0.9622], ["Sm", 0.3206, 0.9856, 0.0698], ["Ge", 0.7349, 0.4978, 0.905], ["O", 0.8367, 0.635, 0.422], ["O", 0.7705, 0.8213, 0.7395], ["O", 0.3118, 0.0163, 0.4926], ["Sm", 0.461, 0.9354, 0.3772], ["O", 0.8178, 0.0008, 0.5763], ["O", 0.4218, 0.4181, 0.7837], ["O", 0.6392, 0.741, 0.883], ["Sm", 0.8265, 0.2618, 0.2938], ["Sm", 0.3552, 0.2884, 0.1844], ["O", 0.115, 0.5744, 0.4826], ["Ge", 0.8507, 0.5802, 0.2737], ["Sm", 0.2512, 0.05, 0.6961], ["O", 0.717, 0.4999, 0.7498], ["O", 0.4815, 0.0337, 0.7337], ["O", 0.6191, 0.6696, 0.5661], ["O", 0.2054, 0.8136, 0.97], ["Sm", 0.2418, 0.7148, 0.5581], ["Ge", 0.3317, 0.3364, 0.6807], ["O", 0.9366, 0.6457, 0.6192], ["O", 0.0389, 0.4762, 0.7938], ["Sm", 0.8269, 0.912, 0.1853], ["Ge", 0.9612, 0.5519, 0.4887], ["Ge", 0.8076, 0.7524, 0.874], ["O", 0.1181, 0.5468, 0.0388], ["O", 0.1322, 0.1972, 0.5254], ["O", 0.0305, 0.2614, 0.2742], ["Ge", 0.2195, 0.1207, 0.4277], ["Ge", 0.5871, 0.0941, 0.1055], ["O", 0.7401, 0.4654, 0.2494], ["Ge", 0.7301, 0.0553, 0.4505], ["O", 0.9704, 0.7299, 0.8408], ["O", 0.2206, 0.4083, 0.6055], ["Ge", 0.2258, 0.5692, 0.157], ["O", 0.5313, 0.5035, 0.382], ["O", 0.8513, 0.8456, 0.9947], ["O", 0.963, 0.4837, 0.3252], ["O", 0.5939, 0.654, 0.2048], ["Sm", 0.7784, 0.7885, 0.5505], ["Sm", 0.5157, 0.7019, 0.0308], ["O", 0.608, 0.2536, 0.7122], ["O", 0.2391, 0.2529, 0.7751], ["O", 0.4314, 0.8776, 0.9391], ["O", 0.1878, 0.1522, 0.1079], ["O", 0.6462, 0.949, 0.0768], ["Sm", 0.0542, 0.2988, 0.6908], ["O", 0.1374, 0.8243, 0.4314], ["O", 0.8711, 0.6983, 0.1898], ["Sm", 0.1474, 0.3842, 0.4053], ["Ge", 0.5849, 0.5079, 0.2371], ["O", 0.7357, 0.2194, 0.461], ["O", 0.4484, 0.1642, 0.047], ["O", 0.4125, 0.7451, 0.4243], ["O", 0.5742, 0.0688, 0.5126], ["O", 0.2975, 0.8916, 0.2417], ["O", 0.9317, 0.0939, 0.1236], ["O", 0.4019, 0.5783, 0.5817], ["O", 0.8312, 0.6104, 0.9516], ["O", 0.2441, 0.0701, 0.9005], ["Sm", 0.536, 0.5976, 0.7433], ["O", 0.283, 0.3311, 0.9926], ["Ge", 0.5255, 0.1411, 0.64], ["Ge", 0.1908, 0.2093, 0.9404], ["O", 0.0391, 0.8817, 0.1839], ["Ge", 0.3054, 0.7995, 0.8577], ["O", 0.5836, 0.5208, 0.9424], ["Ge", 0.0257, 0.6206, 0.7486], ["O", 0.2875, 0.8565, 0.7177], ["O", 0.7522, 0.3561, 0.9509], ["O", 0.827, 0.0607, 0.3314], ["Sm", 0.749, 0.3489, 0.6144], ["O", 0.8185, 0.038, 0.8265], ["O", 0.6777, 0.9036, 0.4053], ["Sm", 0.0251, 0.7298, 0.0451], ["O", 0.8658, 0.2239, 0.7015], ["O", 0.1782, 0.6545, 0.7448], ["O", 0.1568, 0.6903, 0.2215], ["O", 0.0466, 0.0623, 0.7002], ["O", 0.5188, 0.3961, 0.1497], ["O", 0.2892, 0.2356, 0.3565], ["O", 0.4881, 0.0448, 0.22], ["Ge", 0.0659, 0.13, 0.2016], ["O", 0.6961, 0.1974, 0.1594], ["O", 0.0412, 0.2387, 0.9049], ["Ge", 0.4953, 0.6262, 0.4725], ["O", 0.3895, 0.2163, 0.6023], ["O", 0.2503, 0.4532, 0.2507], ["Sm", 0.6262, 0.9515, 0.8602], ["O", 0.3847, 0.6638, 0.8549], ["O", 0.128, 0.0452, 0.3163], ["Sm", 0.2457, 0.511, 0.8922], ["O", 0.6404, 0.1335, 0.9475]]}, "run_times": ["r²SCAN and HSE06 on the channel's crystal in our DFT code (4 atoms): 11 s on 16 vCPUs (Intel Xeon).", "melt, quench and vibrations of the glass with PET-MAD, 6 runs (99 atoms): 1,603 to 1,769 s each on 4 vCPUs (AMD EPYC).", "r²SCAN relaxation of the glass in our DFT code, 6 runs (99 atoms): 178 to 341 s each on 16 vCPUs (AMD EPYC, Intel Xeon).", "levels of the glass in our DFT code, once with HSE06 and twice with dielectric-dependent PBE0, 6 runs (99 atoms): 287 to 642 s each on 16 vCPUs (AMD EPYC, Intel Xeon).", "melt and quench of the insulator on the channel with PET-MAD, 10 runs (287 atoms): 807 to 1,542 s each on 16 vCPUs (AMD EPYC, Intel Xeon).", "r²SCAN relaxation of the stack in our DFT code, 10 runs (377 atoms): 390 to 853 s each on 16 vCPUs (AMD EPYC, Intel Xeon)."]}